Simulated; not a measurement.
{"formula": "KCuScCl6", "space_group": "C2", "property": "refractive index and optical absorption", "method": {"name": "r²SCAN+rVV10 by independent particles, moved to HSE06's gap, without excitons, local fields, phonons or spin–orbit coupling", "program": "dft", "known_error": "We have no test on magnets, and in our tests on 54 other crystals with direct gaps over 1.2 eV, it missed the refractive index measured below the gap by 3% on average."}, "notes": ["The onsets share the error of HSE06's gap. In our tests on 44 magnetic insulators of 3d metals, HSE06 missed the measured gap, mostly an edge of absorption, by 0.7 eV on average, and was usually too wide.", "Coordinates of k are in the reciprocal axes of the conventional cell.", "The remaining notes are on the crystal's structure and ground state.", "Without a U, the gap in r²SCAN+rVV10 of a compound with moments on an open d shell can be several times too narrow.", "r²SCAN+rVV10 can choose the wrong magnetic order, or give one to a crystal that really has none."], "caution": "Some of these results are doubtful; see the notes after them.", "structure": {"cell": {"a": 6.709, "b": 10.586, "c": 6.713, "beta": 95.1}, "sites": [["K", "2a", 0, 0, 0], ["Cu", "2b", 0, 0.3111, 0.5], ["Sc", "2b", 0, 0.6557, 0.5], ["Cl", "4c", 0.1194, 0.4676, 0.714], ["Cl", "4c", 0.1771, 0.7911, 0.7434], ["Cl", "4c", 0.1854, 0.1605, 0.6821]], "relaxed_in": "r²SCAN+rVV10", "starting_structure": "a calculated one from the Alexandria database"}, "values": {"refractive_index_at_long_wavelengths": 1.74, "electronic_permittivity": 3.01, "refractive_index_at_589_nm": 1.77, "refractive_index_at_589_nm_by_polarisation": {"at 41° from c": 1.69, "at 46° from a": 1.8, "along b": 1.83}, "birefringence_at_long_wavelengths": 0.112, "birefringence_at_589_nm": 0.137, "abbe_number": 23, "onset_of_direct_absorption_at_1_per_μm_eV": 3.13, "onset_above_band_gap_eV": 0.25, "onset_of_direct_absorption_at_10_per_μm_eV": 3.86, "direct_absorption_at_589_nm_per_μm": 0, "efficiency_of_an_ideal_solar_cell_0.5_μm_thick_by_direct_absorption_percent": 1.3}, "ground_state": {"method": "r²SCAN+rVV10", "program": "dft", "energy_above_hull_meV_per_atom": 27, "magnetic_order": "ferromagnetic", "kind_of_order_is_decided_in_this_method": false}, "notes_on_the_results": {"notes": ["Every transition is moved up by 1.94 eV, which makes the least direct gap 3.12 eV, as in HSE06. The band gap in HSE06 is 2.88 eV, and without a phonon or the flip of a spin nothing is absorbed between the two.", "The transition across r²SCAN+rVV10's least direct gap, at the zone-boundary point k = (0, 1, 0.5), is weak: its Kane energy 2|p|²/m is 0.03 eV, as a mean over polarisations. No transition at that point up to 3.0 eV higher has a mean Kane energy of 1 eV.", "Some polarisation reaches 1 per μm at 3.12 eV, and at 3.21 eV all of them do, a spread of 0.09 eV. The first polarisation lies at 18° from a and the last at 28° from c, 86° apart.", "Up to 10 eV, the mean ε₂, smoothed by 0.1 eV, has peaks of 0.96 at 4.5 eV, 2.3 at 7.0 eV and 3.2 at 8.9 eV.", "Sunlight (AM1.5G) offers 2.6 mA/cm² above the band gap of 2.88 eV, of which a film 500 nm thick on a mirror, with no reflection at its front, absorbs 0.6 by direct transitions. With only the radiative loss of a perfect absorber with that gap, a film's efficiency would be 1.3%. That is as uncertain as the absorption near the edge.", "The shift exceeds the gap that it corrects, so the strength of the absorption near the edge is uncertain. Where that absorption is strong, the index is uncertain too, even at long wavelengths. In a magnet one shift for all transitions is crude, and those within an ion's own shell, which colour many such crystals, are missing.", "The remaining notes are on the crystal's structure and ground state.", "The magnetic order is undecided, since the lowest states are too close to rank with confidence.", "The gap depends on the order: in r²SCAN+rVV10 and on the same k-points, another state, with opposed spins and no net moment, has a gap that is 0.07 eV wider."]}, "run_times": {"this_property": ["HSE06 single point with band energies (9 atoms, 32 k-points, bands at 2 k-points, spin-polarised): 52 s on 16 vCPUs (Intel Xeon).", "r²SCAN+rVV10 single point with independent-particle optics (9 atoms, 192 k-points, 96-point k-mesh for the optics, 90 bands, k·p interpolation between the k-points, spin-polarised): 38 s on 16 vCPUs (AMD EPYC).", "r²SCAN+rVV10 single point with independent-particle optics (9 atoms, 192 k-points, 1 k-point for the optics, 20 empty bands, spin-polarised): 58 s on 16 vCPUs (Intel Xeon).", "Together these used 39 vCPU-minutes."]}}